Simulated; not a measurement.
{"fragment": "MoONCl", "formula": "MoNOCl", "face": "β-Mo₂N(001)", "about": "Part of a network of reactions for the thermal atomic layer deposition of Mo2N on itself. The slab was cut from the crystal at rev-vdW-DF2's lattice (a = 4.244, c = 7.987 Å), and is 10.3 Å thick, with its lowest 67% of atoms held and Mo and N outermost. In rev-vdW-DF2 it had the lowest surface energy of 12 endings with the film's own formula, of 8 low-index faces that aren't polar, each in its smallest cell. In rev-vdW-DF2's tests of this slab with Cl, CO and an adatom, a finer k-mesh than the energies' moved an energy of adsorption by up to 0.03 eV (1.3%), a wider cell (where the site was the same) by 0.01 eV (0.4%), and more held layers by 0.01 eV (0.6%), where the percentages are of those energies' mean size. In rev-vdW-DF2 3.5% of the bulk crystal's phonon modes are imaginary, down to 125i cm⁻¹, so it may distort, though this slab didn't. By that functional's static energies this ending would take up more N wherever the film is stable, so a lone fragment here binds to a face that would probably be partly covered. Vibrations are taken on a rigid slab, so by the reduced mass the stretch of a bond to one of its N, other than H's, can be a quarter or more too low. The film is taken to be this form of the crystal, though it may grow in another, or be amorphous.", "method": "Plane-wave PAW DFT. rev-vdW-DF2 made the structures and vibrations, from starts that learned potentials proposed, and r²SCAN+rVV10, optB88-vdW and RPBE are single points on those structures. optB88-vdW is close kin to rev-vdW-DF2, so their agreement shows little, and RPBE has no dispersion, so it binds large fragments too weakly. A star marks what is adsorbed. Each fragment is alone in its cell on a clean face, where a film that grows is crowded and rough. Energies are electronic, with no zero-point energy unless they say so. The slab is Mo72N36, with its lowest 72 atoms held, in a cell of 1.08 nm² by 27.5 Å, with a dipole correction. Its k-mesh is 2×2 shifted for structures and 3×3 shifted for energies, which are extrapolated from a Gaussian smearing of 0.2 eV. Each energy had a search for lower electronic states. rev-vdW-DF2's also tested for a magnet, and the other methods have spin only where it found one. Free molecules and solids were relaxed in rev-vdW-DF2 too, in cells and meshes of their own, and each method has one cutoff for them and the slab. Atoms count as bonded within 1.22 times the sum of their covalent radii plus 0.1 Å, and hollows of different stacking aren't told apart. Wavenumbers are with the slab held still, so by the reduced mass the stretch of a bond to one of its atoms is too low, by up to about half where that atom is much the lighter.", "search": "The learned potential PET-MAD relaxed 112 starts, which were made by docking it at random sites. It then tried 64 changes to the lowest. Another learned potential relaxed 144 more starts. DFT relaxed 5 of the proposed structures.", "known_errors": ["Against 9 binding energies of H, O and small molecules on Ru, Rh and Ir, derived from measurements, the mean absolute error was 0.33 eV (29% of the mean size) in rev-vdW-DF2, 0.49 (43%) in r²SCAN+rVV10, 0.33 (29%) in optB88-vdW and 0.29 (25%) in RPBE. In rev-vdW-DF2, all of them were too strong. RPBE's error is mostly that of NH₃ and two alkanes, which it binds too weakly or not at all. In rev-vdW-DF2, 7 differences between them of over 0.2 eV (0.61 on average) were 25% off, and 100% had the right sign. So rev-vdW-DF2 missed our pass mark (0.2 eV and 25%, with differences under 50% off and 85% right in sign). Trends between faces are barely tested. No measured case had a halogen, a precursor or a large ligand, or was on Mo or a compound.", "In all 26 whole reactions that were checked against tabulated enthalpies (of metal halides, carbonyls and RuO₄), all four methods put the way from the gaseous precursor to the film too far uphill, by a mean 1.6 to 1.9 eV a molecule (47% to 57% of the mean size). Their spread doesn't show this error, and how it's shared among the steps is unknown.", "A random 75 early fragments were searched again, about three times as hard and from another seed. In rev-vdW-DF2 that found a state over 0.1 eV lower (3% of a mean formation energy) in 6 of them, by at most 0.8 eV. The larger ones among them had had about 50 to 65 starts on PET-MAD, where later ones have 112."], "formation_energy_eV": {"reaction": "Mo(solid) + HCl(g) + NH3(g) + H2O(g) → MoONCl* + 3 H2(g)", "rev-vdW-DF2": -2.66, "r²SCAN+rVV10": -2.77, "optB88-vdW": -2.98, "RPBE": -1.7, "range": "1.28 eV, 51% of their mean size (0.32 eV without RPBE)", "signs": "agree"}, "in_rev-vdW-DF2": {"bonded": "Mo to 4 Mo; N to 2 Mo; O to 1 Mo", "bonds_to_the_slab_Å": {"Mo1–Mo(s)": [2.54, 2.88, 3.02, 3.45], "N3–Mo(s)": [2.07, 2.09], "O4–Mo(s)": [2.03]}, "own_bonds_Å": {"Mo1–Cl2": 2.3, "Mo1–N3": 1.83, "Mo1–O4": 1.83}, "bader_charge_e": -1.2, "bader_charges_e": {"Mo1": 1.49, "Cl2": -0.56, "N3": -1.16, "O4": -0.97}, "work_function_eV": {"clean": 4.15, "with_it": 4.89}, "d_band_centre_of_the_bonded_atoms_when_clean_eV": -0.3, "largest_move_of_a_slab_atom_Å": 0.24, "wavenumbers_cm-1": "56 59 115 142 179 255 339 379 421 453 686 751", "poses_and_their_eV_above_it_on_the_structures_mesh": [["Mo to 4 Mo; N to 2 Mo; O to 1 Mo", 0.0], ["Mo to 4 Mo; Cl to 1 Mo; N to 1 Mo; O to 1 Mo", 0.12], ["Mo to 4 Mo; Cl to 1 Mo; N to 2 Mo; O to 1 Mo", 0.16], ["Mo to 4 Mo; N to 2 Mo; O to 1 Mo", 0.29]], "structure_Å": "Mo1 0.00 0.00 1.84; Cl2 0.20 1.54 3.53; N3 -1.69 -0.40 1.27; O4 0.92 -1.58 1.82; Mo(s) 0.88 1.10 -0.28; Mo(s) -2.12 -1.74 -0.26; Mo(s) -1.97 1.07 -0.19; Mo(s) 0.86 -1.86 -0.19"}, "run_times": ["a search for a fragment's poses with the learned potential PET-MAD (112 atoms): 775 s on 16 vCPUs (AMD EPYC).", "relaxations with a learned potential, and not DFT (112 atoms): 25 s on one shared H100.", "rev-vdW-DF2 relaxation of a slab, 6 runs (108 to 112 atoms): 56 to 464 s each on 16 vCPUs (AMD EPYC, Intel Xeon).", "rev-vdW-DF2 single point on a slab, with a search for lower electronic states, 3 runs (108 to 112 atoms): 31 to 1,487 s each on 16 vCPUs (AMD EPYC, Intel Xeon).", "r²SCAN+rVV10 single point on a slab, with a search for lower electronic states, 2 runs (108 to 112 atoms): 227 to 295 s each on 16 vCPUs (AMD EPYC).", "optB88-vdW single point on a slab, with a search for lower electronic states, 2 runs (108 to 112 atoms): 95 to 98 s each on 16 vCPUs (Intel Xeon).", "RPBE single point on a slab, with a search for lower electronic states, 2 runs (108 to 112 atoms): 122 to 135 s each on 16 vCPUs (AMD EPYC, Intel Xeon).", "rev-vdW-DF2 force constants of an adsorbate by finite differences in the DFT code (112 atoms): 466 s on 16 vCPUs (AMD EPYC)."]}